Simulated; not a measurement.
{"material": "amorphous Ge₂₃In₆Se₇₁", "nominal_atomic_percent": {"Ge": 23.0, "In": 6.0, "Se": 71.0}, "how_its_cells_were_made": "A learned potential (a NEP) cooled 6 melts of about 100 atoms (starting temperature 1200 K) at 0.7 K/ps, under 0.3 GPa, and another, PET-MAD, annealed them. VASP, in r²SCAN+rVV10 without spin, then relaxed each glass's atoms and volume at 0 K. The melts were cooled under a load, which was chosen to bring six trial glasses near their measured densities. So fast a quench leaves more disorder than a real glass has, and the composition may really crystallise or unmix.", "cell": "Number 2 of 6. One cell's values scatter about the glass's.", "atoms_in_the_cell": {"Ge": 23, "In": 6, "Se": 71}, "structure": {"method": "A learned potential's quench, last relaxed in r²SCAN+rVV10 by our DFT code.", "cubic_cell_side_angstrom": 14.435, "positions_angstrom": {"Ge": [[13.54, 1.2, 5.15], [10.11, 8.43, 13.9], [1.9, 6.91, 9.32], [11.58, 1.96, 12.5], [5.07, 2.94, 2.51], [3.28, 7.89, 1.06], [13.84, 8.73, 7.43], [1.08, 3.89, 11.46], [1.0, 13.32, 3.14], [3.75, 6.11, 12.28], [7.58, 3.03, 7.83], [4.43, 13.38, 12.15], [2.39, 10.82, 1.82], [10.85, 11.57, 1.16], [8.51, 10.03, 8.67], [14.16, 6.86, 4.28], [10.37, 14.23, 14.12], [11.78, 11.38, 9.13], [3.49, 5.86, 4.22], [10.73, 6.65, 3.12], [4.94, 11.38, 9.31], [9.64, 0.81, 5.29], [5.9, 4.04, 14.18]], "In": [[5.84, 1.28, 10.31], [9.81, 4.2, 5.5], [8.58, 12.73, 3.73], [9.0, 7.33, 11.17], [8.69, 3.56, 11.12], [8.26, 9.45, 3.02]], "Se": [[13.02, 13.42, 9.2], [11.53, 1.9, 6.35], [12.27, 10.45, 6.99], [1.29, 5.25, 3.52], [7.15, 3.82, 1.76], [10.9, 6.52, 12.85], [5.8, 6.33, 13.47], [9.48, 0.61, 2.98], [12.2, 13.48, 1.01], [6.44, 9.53, 9.71], [12.63, 5.7, 5.78], [12.81, 7.49, 2.4], [3.38, 0.59, 10.86], [4.84, 6.81, 2.53], [0.96, 2.08, 6.43], [10.53, 10.84, 3.41], [3.65, 11.27, 11.32], [2.93, 12.06, 3.77], [7.93, 10.35, 6.31], [4.13, 10.04, 0.42], [1.5, 1.23, 2.86], [5.85, 14.35, 0.87], [14.34, 3.38, 8.07], [3.78, 13.51, 0.03], [8.27, 9.3, 12.79], [5.84, 13.58, 6.48], [1.11, 9.11, 9.03], [8.87, 5.03, 7.73], [0.54, 8.76, 5.35], [8.84, 12.47, 0.22], [9.22, 13.2, 6.24], [3.96, 7.47, 10.35], [7.34, 5.58, 10.32], [11.93, 9.82, 0.03], [9.51, 12.03, 9.45], [7.77, 2.32, 5.5], [2.04, 6.81, 13.78], [3.79, 3.28, 0.54], [12.98, 6.55, 7.94], [3.46, 3.86, 11.56], [5.35, 3.12, 8.45], [11.29, 3.75, 11.04], [10.03, 8.29, 8.95], [13.76, 13.25, 4.86], [0.5, 12.41, 10.19], [13.81, 1.45, 13.21], [5.12, 0.59, 2.97], [10.23, 2.14, 0.03], [3.54, 13.46, 6.88], [6.59, 11.31, 2.9], [0.15, 3.62, 13.63], [10.23, 7.36, 5.39], [3.8, 6.96, 6.29], [12.45, 9.85, 10.82], [0.11, 2.16, 10.11], [0.31, 6.04, 10.85], [8.99, 7.39, 1.57], [6.89, 2.43, 12.71], [7.89, 8.16, 5.42], [10.7, 4.31, 3.08], [0.58, 12.16, 1.06], [1.42, 8.7, 2.26], [4.4, 3.7, 4.66], [3.5, 11.16, 7.38], [13.87, 11.37, 11.99], [6.74, 13.51, 11.87], [10.81, 14.24, 11.81], [6.38, 13.28, 8.81], [13.72, 2.05, 2.94], [2.23, 5.51, 7.41], [8.57, 1.51, 9.36]]}}, "density": {"method": "The volume that VASP's r²SCAN+rVV10 gave after the learned potential's quench.", "known_error": "It was about 4% under the measured density in 32 chalcogenide glasses and films.", "g_per_cm3": 4.4}, "thermal_conductivity": {"method": "Calculated by the harmonic theory of Allen and Feldman, in r²SCAN+rVV10 without spin, by our plane-wave PAW DFT code. That relaxed the cell's atoms again at its volume, to 0.003 eV/Å, and found its force constants by perturbation theory, at 300 eV and Γ. They were interpolated to 4×4×4 wavevectors, with the long-ranged forces of the Born charges. A mode's diffusivity sums its couplings to the others by the heat flux, and we gave that sum's delta function a Gaussian's standard deviation of 0.4 meV, which is four spacings of the lower half of the modes. The modes have Bose–Einstein statistics, and the structure is frozen at every temperature. Anharmonicity, the long free paths of sound waves, any electrons' heat and a film's interfaces are left out.", "known_error": "It usually reads low, and it failed its check on changes. For about 35 chalcogenide glasses and films at room temperature, it gave a median of about 0.75 of the measured value, and 0.6 to 1.15 for eight in ten. Most bulk selenides read about 0.7, as did Ge₂Sb₂Te₅, the best-measured film, while one laboratory's films and two Te-rich glasses mostly read high. It followed the changes among bulk Ge–Ga–Se glasses, but among like tellurides it did worse than assuming none. Other temperatures are unchecked, and many such glasses soften or crystallise below 600 K.", "at_300_k_w_per_m_k": 0.141, "along_x_y_and_z_at_300_k_w_per_m_k": [0.108, 0.149, 0.167], "by_temperature_w_per_m_k": {"100 K": 0.126, "150 K": 0.134, "200 K": 0.138, "250 K": 0.14, "300 K": 0.141, "400 K": 0.143, "500 K": 0.143, "600 K": 0.144}}, "dielectric_response": {"method": "Perturbation theory in r²SCAN+rVV10 by our DFT code, on one shifted k-point, with the ions' part from the harmonic modes at Γ. One soft mode can dominate that part in a cell.", "known_error": "These weren't checked against measurements, and defect levels in a quenched cell's gap can inflate them. In 99 chalcogenide cells the electronic constant was a median 6% above that of a method in VASP, and the static one 9%.", "electronic_dielectric_constant": 6.63, "static_dielectric_constant": 9.82, "mean_born_charges_e": {"Ge": 2.47, "In": 2.57, "Se": -1.02}}, "run_times": ["r²SCAN+rVV10 relaxation, perturbation theory with a field and Allen–Feldman sums in our DFT code (100 atoms): 1,264 s on 16 vCPUs (AMD EPYC)."]}